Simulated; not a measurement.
{"formula": "LaY3Mg6", "space_group": "P2_1/m", "property": "Bader charges", "method": {"name": "r²SCAN, with Bader's analysis of the density", "program": "our DFT code", "known_error": "In our tests on over 100 crystals, our DFT code's and VASP's mean charges of an element differed by 0.01 e in the median, and by about 0.3 e at most, in perchlorates, where our DFT code's match a calculation with all the electrons."}, "notes": ["Sites are numbered by element in the order of the structure's list, and are given only where an element's atoms differ by 0.05 e or more.", "A Bader charge is not an oxidation state: in a salt it's usually smaller, and in an alloy it also counts how the atoms share the space.", "Our own script averages the atoms' charges, and gives any maximum of the density on a bond between two like atoms of a non-metal or metalloid to those atoms.", "Electrons between the atoms, as in an electride, count as an atom's unless the density has a maximum there."], "caution": "The crystal's structure or ground state is in some doubt; see the notes after the results.", "structure": {"cell": {"a": 9.353, "b": 5.343, "c": 11.412, "beta": 106.08}, "sites": [["La", "2e", 0.0546, 0.25, 0.3957], ["Y", "2e", 0.2461, 0.25, 0.0016], ["Y", "2e", 0.4564, 0.25, 0.6076], ["Y", "2e", 0.6491, 0.25, 0.2035], ["Mg", "2e", 0.149, 0.25, 0.7097], ["Mg", "2e", 0.348, 0.25, 0.2964], ["Mg", "2e", 0.5528, 0.25, 0.9032], ["Mg", "2e", 0.7436, 0.25, 0.5068], ["Mg", "2e", 0.8502, 0.25, 0.8057], ["Mg", "2e", 0.948, 0.25, 0.0956]], "relaxed_in": "r²SCAN", "starting_structure": "a calculated one from the Alexandria database"}, "values": {"mean_charges_e": {"La": 0.51, "Y": 0.95, "Mg": -0.56}, "charges_of_unlike_sites_e": {"Y1": 0.94, "Y2": 0.93, "Y3": 0.99, "Mg1": -0.73, "Mg2": -0.8, "Mg3": -0.78, "Mg4": -0.78, "Mg5": 0.62, "Mg6": -0.89}, "mean_basin_volumes_Å3": {"La": 32.4, "Y": 24.2, "Mg": 28.2}}, "ground_state": {"method": "r²SCAN", "program": "our DFT code", "energy_above_hull_meV_per_atom": 41, "magnetic_order": "ferromagnetic", "kind_of_order_is_decided_in_this_method": false}, "notes_on_the_results": {"notes": ["The remaining notes are on the crystal's structure and ground state.", "The magnetic order is undecided, since the lowest states are too close to rank with confidence. DFT often gives a metal weak moments that the real one lacks, so this one's may not be real."]}, "run_times": {"this_property": ["Our DFT code, r²SCAN single point with Bader charges (20 atoms, 192 k-points, spin-polarised): 84 s on 16 vCPUs (AMD EPYC)."]}}